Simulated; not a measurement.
{"formula": "SiS2", "space_group": "I2_12_12_1", "property": "spin–orbit splittings at the band edges", "method": {"name": "r²SCAN with spin–orbit coupling", "program": "dft", "known_error": "In our tests on 11 semiconductors with no atom heavier than tellurium, r²SCAN's split-off energies were typically 5% under the measured ones (in Carrier and Wei, arXiv:cond-mat/0403409), while its gaps are usually too narrow, and its spin splittings have had only one test against measurement (Sakano et al., arXiv:1205.3005)."}, "notes": ["The bands, and so the gap, were made self-consistent with spin–orbit coupling, with no atom moved.", "Coordinates of k are in the reciprocal axes of the conventional cell.", "The remaining notes are on the crystal's structure and ground state.", "The gap in r²SCAN is typically 20 to 30% too narrow, by our tests."], "caution": "The crystal's structure or ground state is in some doubt; see the notes after the results.", "structure": {"cell": {"a": 5.188, "b": 5.593, "c": 17.843}, "sites": [["Si", "4c", 0, 0.25, 0.0614], ["Si", "4c", 0, 0.25, 0.8122], ["S", "4a", 0.7284, 0, 0.25], ["S", "4b", 0.25, 0.488, 0], ["S", "8d", 0.237, 0.0214, 0.1282]], "relaxed_in": "r²SCAN", "starting_structure": "a calculated one from the Open Quantum Materials Database"}, "values": {"r²SCAN_gap_without_the_coupling_eV": 2.84, "r²SCAN_gap_with_the_coupling_eV": 2.83, "valence_top_at": "near k = (0.42, 0, 0)", "conduction_bottom_at": "near k = (0.1, 0, 0.98)", "valence_spin_splitting_meV": 7, "conduction_spin_splitting_meV": 0}, "ground_state": {"method": "r²SCAN", "program": "dft", "energy_above_hull_meV_per_atom": 62, "magnetic_order": "none"}, "notes_on_the_results": {"notes": ["Without the coupling, neither edge is a threefold level that lies clear of the other bands, so no split-off energy is given.", "Spins at the valence edge: the band's two branches lie 6.5 meV apart. The edge is a valley away from the k-points at which time reversal makes them meet, so it has no linear coefficient.", "Spins at the conduction edge: the band's two branches lie within 1 meV of each other. The edge lies 0.126 Å⁻¹ from the zone-boundary point k = (0, 0, 1), where time reversal makes them meet, and 18 meV lower than the band there. That is more than the splitting, so the edge has been moved by something else, and no linear coefficient describes it.", "The remaining notes are on the crystal's structure and ground state.", "The crystal lies 62 meV per atom above another structure of this formula, one built by analogy with a form of GeS₂, in space group P2_1/c, whose strongest bonds, judged by their lengths, form layers.", "Another structure of this formula, a measured one (COD 1010272) in space group Ibam, whose strongest bonds, judged by their lengths, form chains, lies 60 meV per atom below the crystal."]}, "run_times": {"this_property": ["r²SCAN+SOC single point with band energies (12 atoms, 36 k-points, with a search for the band edges over many further k-points): 22 s on 16 vCPUs (AMD EPYC)."]}}